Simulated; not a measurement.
{"formula": "Li6NBr3", "space_group": "Ibca", "property": "point defect", "of": {"defect": "N on Br's site", "site": ["Br", "8e", 0, 0.25, 0.1368]}, "method": {"name": "r²SCAN supercell at one k-point, searched from several starting structures in PBEsol, relaxed in VASP, given its energies by single points in our DFT code, corrected for its size, and set against HSE06's band edges", "program": "VASP 6.6.1 for the supercells' structures, with our DFT code for their energies, our DFT code for the band edges and the permittivity, and pydefect 0.10.1 for the correction", "known_error": "This sort of defect wasn't checked systematically, but donors' levels deeper than 0.1 eV were 0.4 eV from measured ones on average, and anion vacancies' 0.6 eV; formation energies were 0.5 eV off for Schottky and Frenkel pairs, nearly all in halides, and a like calculation of neutral oxygen vacancies was 0.8 eV off. All those tests but the oxygen vacancies' had VASP's energies for the supercells, and not our DFT code's. The cells weren't relaxed again in our DFT code, which would usually change the energies only slightly. A capture's relaxation and emission peak are more sensitive to that."}, "notes": ["Br₂ and N₂ are taken as no richer than at 1000 K and 1 bar, and all else is at 0 K.", "Each charge's spin was chosen at a k-point that splits degenerate levels, and in PBEsol unless another came close there, so a higher one may be the true one. Only the nearest neighbours are listed, so longer bonds may be left out. HSE06 often makes so wide a gap too narrow, by a few tenths of an eV or, in the widest, by over 2 eV, so levels may lie further from one edge or both than is given, and one just inside the true gap may be missed. The edges' error also passes into the formation energies of charged states, and of those with a shallow or localised carrier.", "The remaining notes are on the crystal's structure and ground state.", "The gap in r²SCAN is typically 20 to 30% too narrow, by our tests."], "caution": "Some of these results are doubtful; see the notes after them.", "values": {"host_band_gap_eV": 3.49, "stable_charges": [0, -1, -2], "further_charges_may_be_stable": true, "transition_levels": [{"charges": "0/-1", "above_valence_band_eV": 1.03, "below_conduction_band_eV": 2.45}, {"charges": "-1/-2", "above_valence_band_eV": 2.41, "below_conduction_band_eV": 1.08}], "formation_energy_with_fermi_level_at_valence_band_top_eV": {"0": 3.77, "-1": 4.8, "-2": 7.21}, "formation_energy_with_fermi_level_in_mid_gap_eV": 3.06, "growth_for_these_energies": {"favours_the_defect": "most", "chemical_potentials_from_elements_at_0_K_eV": {"N": -1.03, "Br": -3.17}, "in_equilibrium_with": ["the phases into which the crystal would decompose, in its place", "N₂ gas at 1000 K and 1 bar", "solid LiBr from the Materials Project", "solid Li₅NBr₂ from the Materials Project"]}, "opposite_growth": {"chemical_potentials_from_elements_at_0_K_eV": {"N": -1.98, "Br": -3.48}, "in_equilibrium_with": ["the phases into which the crystal would decompose, in its place", "elemental Li", "solid LiBr from the Materials Project", "solid Li₅NBr₂ from the Materials Project"], "adds_to_formation_energy_eV": 0.63}, "unpaired_electrons": {"0": 2, "-1": 1, "-2": 0}, "capture_of_a_carrier": {"charge_before": -2, "captures": "hole", "zero_phonon_line_eV": 2.41, "relaxation_energy_eV": 0.84, "mean_phonon_energy_meV": 55, "huang_rhys_factor": 15.3, "classical_barrier_to_nonradiative_capture_eV": 0.74, "emission_peak_if_radiative_eV": 1.57, "emission_width_at_300_K_eV": 0.57}}, "structure": {"cell": {"a": 11.409, "b": 11.508, "c": 22.569}, "sites": [["Li", "16f", 0.0649, 0.1058, 0.0578], ["Li", "16f", 0.1066, 0.1114, 0.4646], ["Li", "16f", 0.1123, 0.0667, 0.9465], ["Li", "16f", 0.1358, 0.142, 0.2191], ["Li", "16f", 0.1462, 0.1792, 0.8067], ["Li", "16f", 0.1839, 0.1442, 0.6934], ["N", "8a", 0, 0, 0], ["N", "8b", 0.25, 0.25, 0.25], ["Br", "8c", 0.4713, 0, 0.25], ["Br", "8d", 0.25, 0.2306, 0], ["Br", "8e", 0, 0.25, 0.1368], ["Br", "8e", 0, 0.25, 0.3857], ["Br", "16f", 0.231, 0.0102, 0.127]], "relaxed_in": "r²SCAN", "starting_structure": "a calculated one from the Materials Project"}, "ground_state": {"method": "r²SCAN", "program": "our DFT code", "energy_above_hull_meV_per_atom": 8, "magnetic_order": "none"}, "notes_on_the_results": {"notes": ["Charges from 0 to −2 were calculated, in a supercell of 80 atoms whose images lie 11.4 Å apart. There, at one mean-value k-point, away from Γ, VASP relaxed twelve defect structures with PBEsol, and then, with r²SCAN, the best at each charge that the defect held. A relaxation stops, often at its first step in the second functional, once it is predicted to gain under 4 meV more in the first or 8 meV in the second, and that gain is counted. One that runs out of steps may have up to 50 meV left. The size correction (after Kumagai and Oba) uses a static permittivity of 8.0 to 8.2 by axis. Of three sites it is on the one that is lowest at a charge of −2, by 0.08 and 0.17 eV in PBEsol. Its other charges were started only there, and on another site its levels may differ. Of the five sites that Br has, only three were calculated.", "Aligned by the mean electrostatic potential, HSE06's valence-band top lies 0.59 eV below r²SCAN's, and its conduction-band bottom 0.03 eV above r²SCAN's, whose gap is 2.86 eV with the supercell's settings. Unless it is said below, a deep level stays put while those edges move, so its depth changes by that edge's shift.", "The formation energies and levels are from single points in our DFT code with r²SCAN, at the same k-point, on the structures that VASP relaxed: the perfect cell's and the defect's at charges of 0, −1 and −2. The elements' energies are our DFT code's too, as the chemical potentials are. The structures, the spins, the orbitals that decide which states count and the relaxation that follows a capture are VASP's. So are r²SCAN's own gap and band edges above, and the energy by which the perfect crystal traps a carrier, which therefore compares only roughly with the energies here.", "At a charge of −2, it has 6 Li at 1.97 to 2.03 Å, where Br had 6 Li at 2.55 to 2.74 Å, and 6 Li atoms have moved 0.6 to 0.7 Å towards the defect's site. At a charge of −1, with one unpaired electron and 81% of the atoms' spin on one N, it has 6 Li at 2.11 to 2.17 Å, where Br had 6 Li at 2.55 to 2.74 Å. At a charge of 0, with two unpaired electrons and 56% of the atoms' spin on one N, it has 6 Li at 2.13 to 2.27 Å, where Br had 6 Li at 2.55 to 2.74 Å, and lies 0.3 Å off the site.", "These energies put the crystal 8 meV per atom above its competing phases of other formulas, which is within the functional's error, so it is taken as level with them, which narrows the chemical potentials' range or fixes them.", "At a charge of −2 the defect can capture a hole from the valence-band top, which frees 2.41 eV. The atoms then move, by 2.9 amu^½ Å in mass-weighted distance, and give 0.84 eV to phonons, so the emission peaks at 1.57 eV. Of that relaxation, 0.34 eV is the correction for the cell's size, mostly for the ions' polarisation beyond it. The motion and its forces are only those within the cell. By the forces that set off that motion, the phonons' mean energy is 55 meV, and so the Huang–Rhys factor is 15. That makes the band 0.50 eV wide at half its height in the cold, and 0.57 eV at 300 K. The two states' parabolas cross 0.74 eV up, which is the classical barrier to capture without light. Any error in HSE06's gap passes into these energies. Stiff modes rule the phonons' mean energy, so the Huang–Rhys factor is a lower bound. The hole is taken from its band's edge, though by this method it first traps itself in this crystal, by 0.74 eV, which would lower the zero-phonon line by as much. In our tests in GaN, this method's emission peaks were 0.15 to 0.9 eV too low.", "At a charge of 0 at least one starting structure didn't settle, or rearranged the whole cell, and is left out. No run was made at a positive charge, since the search stops where PBEsol shows no level of the defect's own for more holes, so such a state isn't ruled out."]}, "run_times": {"this_property": ["Our DFT code, r²SCAN single point (80 atoms, 9 k-points): 12 s on 16 vCPUs (AMD EPYC).", "Our DFT code, HSE06 single point (80 atoms, 4 k-points): 5.3 min on 32 vCPUs (AMD EPYC).", "Our DFT code, r²SCAN single point with band energies (80 atoms, 16 k-points, bands at 4 k-points): 20 s on 16 vCPUs (AMD EPYC).", "Our DFT code, r²SCAN DFPT Γ-point phonons, permittivity and Born charges with their ground state (80 atoms, 16 k-points, further k-points of its own for the field's response): 9.6 min on 16 vCPUs (AMD EPYC).", "pydefect, finite-size charge corrections, 12 runs: 2 to 4 s each on 4 vCPUs (AMD EPYC), summing to 34 s.", "Our DFT code, r²SCAN single point, 4 runs (80 atoms, 1 k-point): from 52 s to 2.1 min (spin-polarised, charged cell) on 4 vCPUs (Intel Xeon), summing to 6.0 min.", "Its runs, timed or not, include those on the perfect crystal, and any on an element, but not those behind its hull of competing phases."]}}